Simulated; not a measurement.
{"formula": "FeSn", "space_group": "P6/mmm", "property": "Bader charges", "method": {"name": "r²SCAN, with Bader's analysis of the density", "program": "our DFT code", "known_error": "In our tests on over 100 crystals, our DFT code's and VASP's mean charges of an element differed by 0.01 e in the median, and by about 0.3 e at most, in perchlorates, where our DFT code's match a calculation with all the electrons."}, "notes": ["A Bader charge is not an oxidation state: in a salt it's usually smaller, and in an alloy it also counts how the atoms share the space.", "Our own script averages the atoms' charges, and gives any maximum of the density on a bond between two like atoms of a non-metal or metalloid to those atoms.", "Electrons between the atoms, as in an electride, count as an atom's unless the density has a maximum there.", "The values leave out spin–orbit coupling.", "The remaining notes are on the crystal's structure and ground state.", "r²SCAN puts the magnetic metals Cr, Fe and Co too low in energy beside many of their compounds, so one that has been made can seem unstable, most of all where that element is among its competing phases. r²SCAN puts grey tin, the reference for Sn, about 0.1 eV per atom too far below white tin, the metal (against the real difference in Mehl et al., arXiv:2010.07168). So a metal's formation energy can be about 0.1 eV too high for each Sn atom, as our fit to measured intermetallics also finds, with a wide scatter. That changes its energy above the hull only where elemental Sn is a competing phase.", "r²SCAN can give a metal moments that are too large, or that the real one lacks, and can choose the wrong order."], "structure": {"cell": {"a": 5.31, "c": 4.515}, "sites": [["Fe", "3f", 0.5, 0, 0], ["Sn", "1a", 0, 0, 0], ["Sn", "2d", "1/3", "2/3", 0.5]], "relaxed_in": "r²SCAN", "starting_structure": "a measured one from the Crystallography Open Database"}, "values": {"mean_charges_e": {"Fe": 0.02, "Sn": -0.02}, "mean_basin_volumes_Å3": {"Fe": 13.2, "Sn": 23.5}}, "ground_state": {"method": "r²SCAN", "program": "our DFT code", "energy_above_hull_meV_per_atom": 69, "magnetic_order": "ferromagnetic"}, "run_times": {"this_property": ["Our DFT code, r²SCAN single point with Bader charges (6 atoms, 1,200 k-points, spin-polarised): 96 s on 4 vCPUs (Intel Xeon)."]}}